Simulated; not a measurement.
{"title": "Diffusion of Zn through OsAl, by Os vacancies", "series": ["Guests in OsAl, on the Os site", "Zn in intermetallic compounds, on a host atom's site"], "method": "Plane-wave PAW DFT in our DFT code, in a neutral periodic cell of the ideal crystal, of fixed size, at 0 K, with no zero-point energy or spin–orbit coupling. The learned potential PET-MAD-S 1.6 proposed starting structures, and gives none of the values. r²SCAN relaxed them with quicker settings: a 2×2×2 k-mesh, a smearing of 0.2 eV, coarser grids, larger cores for a host's late metals, and plane waves that fade out around 390 eV. r²SCAN's energies are single points at those structures, on a 5×5×5 mesh (interpolated from a coarser one) with that cutoff at 570 eV and a search for lower electronic and magnetic states, and are extrapolated from a smearing of 0.1 eV to none. PBEsol, RPBE and optB86b-vdW gave single points on the coarse mesh, with spin only where r²SCAN has moments and with those structures stretched to each one's own lattice, and take r²SCAN's correction for the mesh.", "search": "The potential found 9 forms and tried 41 paths between them. r²SCAN then made 8 relaxations, screened the saddles that could matter by single points, and made 3 climbing-image elastic bands, from bent starts. No saddle's vibrations were calculated. The search allows one vacancy, within 5.4 Å of the guest, and at most one host atom on a wrong site, so it leaves out clusters of vacancies. This is diffusion through the perfect lattice, while in a real film grain boundaries are often much faster.", "definitions": "The migration barrier is the highest saddle of the lowest path found on which the guest can travel without end, over the defect's lowest form. The pair has to travel as a whole, so the vacancy must also get round the guest, or leave it and come back. A binding energy is positive where the two attract. The activation energies are the highest saddle over the lone guest on its site, with and without the cost of making the vacancy, and hold at low temperature while few guests are paired. But where a vacancy costs less than the binding energy, most guests on these sites are paired in equilibrium, so the one with equilibrium vacancies counts from the pair, and equals the migration barrier. Clusters aren't allowed for. A guest that prefers another sort of site has to pay that difference too. A removed host atom goes to a reservoir at either of two limits. Each is where the host meets that pure element (hexagonal close-packed Os; face-centred cubic Al) or, if that comes first, where the other element's vacancies cost nothing. Each method has its own limits, which are named as in r²SCAN. These are outer bounds, which ignore antisites, the host's other compounds and any that the guest would form. A relaxation volume is by how much the defect would swell a free crystal, and directions are on the conventional cell's three axes.", "known_errors": "Against measurements, the main method's activation energies with equilibrium vacancies, taken at a pure element's chemical potential or midway between the two and not at these records' narrower limits, were 51% off on average (2.25 eV, and at worst 101% too high, for Mo in MoSi₂) for 10 cases in TiC, ZrC, NbC, NiAl, MoSi₂, TiSi₂, CoSi₂ and TiN, and 9 were too high. That misses our mark for the values. The other functionals erred alike. The cell's size and the search's limits explain a part. The rest, which wasn't tested, is probably that real samples are off stoichiometry, and diffuse by clusters of defects or along boundaries. So diffusion in a real film may be many decades faster. The barrier wasn't checked apart from the other terms. In tests, a final mesh 1.6 times as dense moved 9 barriers by 0.01 eV on average (0.4% of their size, and 0.03 eV at most), and 21 vacancies' formation energies by 0.03 eV on average (1.4% of their size, and 0.13 eV at most). Cells of twice the size moved 14 barriers by 0.09 eV on average (3.0% of their size, and 0.39 eV at most), and 12 vacancies' formation energies by 0.07 eV on average (2.3% of their size, and 0.29 eV at most). VASP in our DFT code's place moved 7 barriers by 0.01 eV on average (0.3% of their size, and 0.02 eV at most), and 4 vacancies' formation energies by 0.01 eV on average (0.3% of their size, and 0.02 eV at most). The search can miss a lower path or form. Of 53 routes that a test searched again, twice as hard and with other potentials, 4 ended with a saddle or a resting form over 0.1 eV lower, and 2 with one that much higher, by up to 23% of the barrier. Binding energies are less sure in proportion. The denser mesh moved 7 of them by 0.03 eV on average (9% of their size, and 0.06 eV at most), and the larger cells moved 10 by 0.04 eV (10%, and 0.14 eV at most).", "doubts": ["Some of these results are doubtful; see the notes after them."], "host": {"name": "OsAl", "structure": "CsCl type", "space_group": "Pm-3m (221)", "r²SCAN lattice constants, Å": [2.998, 2.998, 2.998], "r²SCAN bulk modulus, GPa": 253, "supercell": "108 sites, at least 12.72 Å from their images", "formation energy, eV per atom": {"r²SCAN": -0.44, "PBEsol": -0.35, "RPBE": -0.36, "optB86b-vdW": -0.37}, "r²SCAN mean Bader charges, e": {"Os": -2.29, "Al": 2.29}, "r²SCAN chemical potentials, in eV from the pure elements'": {"Os-rich": {"Os": 0.0, "Al": -0.89}, "Al-rich": {"Os": -0.89, "Al": 0.0}}}, "values": {"migration barrier, eV": {"r²SCAN": 3.08, "PBEsol": 3.14, "RPBE": 2.89, "optB86b-vdW": 2.95}, "vacancy's formation energy, eV": {"against pure Os": {"r²SCAN": 1.46, "PBEsol": 1.39, "RPBE": 1.25, "optB86b-vdW": 1.36}, "Os-rich": {"r²SCAN": 1.46, "PBEsol": 1.39, "RPBE": 1.25, "optB86b-vdW": 1.36}, "Al-rich": {"r²SCAN": 0.57, "PBEsol": 0.69, "RPBE": 0.53, "optB86b-vdW": 0.63}}, "activation energy with equilibrium vacancies, eV": {"Os-rich": {"r²SCAN": 4.26, "PBEsol": 4.27, "RPBE": 3.88, "optB86b-vdW": 4.06}, "Al-rich": {"r²SCAN": 3.37, "PBEsol": 3.56, "RPBE": 3.15, "optB86b-vdW": 3.32}}, "binding energy of the lowest pair, eV": {"r²SCAN": 0.29, "PBEsol": 0.27, "RPBE": 0.26, "optB86b-vdW": 0.26}, "activation energy at a fixed concentration of vacancies, eV": {"r²SCAN": 2.8, "PBEsol": 2.88, "RPBE": 2.62, "optB86b-vdW": 2.69}, "r²SCAN binding energy of a pair 5.19 Å apart, partly with the quicker settings, eV": 0.04, "the path's highest hop that moves the guest": {"in which": "the guest moves 3.2 Å", "its top over the lowest pair, eV": {"r²SCAN": 2.11, "PBEsol": 2.11, "RPBE": 1.9, "optB86b-vdW": 1.97}}, "directions": "That barrier is for travel in all three dimensions.", "agreement": "r²SCAN, PBEsol, RPBE and optB86b-vdW put the migration barrier from 2.89 to 3.14 eV, a spread of 8% of r²SCAN's value."}, "rates": {"about": "Each is log₁₀ of a rate in s⁻¹, as ν exp(−E/kT) with that functional's energy. ν is 2.9 THz, the frequency in a sine-shaped well of the limiting hop's r²SCAN height, length and mass. That leaves out the entropy and the number of equivalent hops, which can add two or more decades, and an error of 0.1 eV is 0.75 decades at 400 °C.", "one pair's passages over the highest saddle": {"100 °C": {"r²SCAN": -29.2, "PBEsol": -30.0, "RPBE": -26.5, "optB86b-vdW": -27.4}, "400 °C": {"r²SCAN": -10.6, "PBEsol": -11.1, "RPBE": -9.1, "optB86b-vdW": -9.6}, "800 °C": {"r²SCAN": -2.0, "PBEsol": -2.3, "RPBE": -1.1, "optB86b-vdW": -1.4}}}, "the lowest form, in r²SCAN": {"form": "The guest is on a site of Os, 0.1 Å from its centre. Empty site: Os (3.1 Å from the guest).", "guest's nearest atoms' distances, Å": {"Al": [2.63, 2.63, 2.63, 2.63, 2.75, 2.75, 2.75, 2.75], "Os": [2.9, 2.93, 2.93, 2.93, 2.93]}, "guest's Bader charge, e": -0.35, "guest's Bader volume, Å³": 15.4, "guest's moment, μB": 0.0, "relaxation volume, Å³": 0.6, "atoms around the guest (x y z from it, Å)": "Al 1.55 -1.55 -1.45; Al 1.55 1.55 -1.45; Al -1.55 1.55 -1.45; Al -1.55 -1.55 -1.45; Al 1.55 -1.55 1.65; Al -1.55 -1.55 1.65; Al 1.55 1.55 1.65; Al -1.55 1.55 1.65; Os 0.00 0.00 -2.90; Os 0.00 2.93 0.12; Os 0.00 -2.93 0.12; Os 2.93 0.00 0.12; Os -2.93 0.00 0.12"}, "the highest saddle, in r²SCAN": {"on a hop in which": "an atom of Os moves 3.03 Å", "that atom's nearest atoms' distances, Å": {"Al": [2.39, 2.39, 2.41, 2.42]}, "guest's nearest atoms' distances, Å": {"Al": [2.65, 2.65, 2.65, 2.65, 2.7, 2.7, 2.71, 2.71], "Os": [2.9, 2.9, 2.9, 3.0, 3.0]}, "guest's Bader charge, e": -0.29, "guest's Bader volume, Å³": 14.7, "guest's moment, μB": 0.0, "relaxation volume, Å³": 4.0, "atoms around the guest (x y z from it, Å)": "Al 1.55 -1.58 -1.46; Al 1.55 1.58 -1.46; Al -1.57 -1.53 -1.48; Al -1.57 1.53 -1.48; Al 1.52 -1.70 1.44; Al 1.52 1.70 1.44; Al -1.49 -1.53 1.66; Al -1.50 1.53 1.66; Os 0.02 0.00 -2.90; Os -2.90 0.00 0.13; Os 2.90 0.00 0.10; Os -0.05 -3.00 0.05; Os -0.05 3.00 0.05; Os 1.43 0.00 3.15"}, "path": {"about": "Energies here are r²SCAN's with the quicker settings, over form A, which is the lowest with the final ones. These hops can be repeated without end, and each round advances the guest by 1.73 Å along [1 1 -1] on average.", "forms": {"A": {"energy, eV": 0.0, "form": "The guest is on a site of Os, 0.1 Å from its centre. Empty site: Os (3.1 Å from the guest)."}, "B": {"energy, eV": 0.28, "form": "The guest is on a site of Os, 0.01 Å from its centre. Empty site: Os (4.2 Å from the guest)."}}, "hops": [{"from": "A", "to": "B", "in which": "an atom of Os moves 3.03 Å", "top, eV": 3.14}, {"from": "B", "to": "A", "in which": "an atom of Os moves 3.03 Å", "top, eV": 3.14}, {"from": "A", "to": "A", "in which": "the guest moves 3.2 Å", "top, eV": 2.16}]}, "notes_on_the_results": {"doubts": ["A host atom's hop limits the path, and atoms can take wrong sites well under its top. Cycles with two host atoms on wrong sites weren't tried, so the barrier is an upper bound."]}, "run_times": ["r²SCAN relaxation of the perfect supercell, in our DFT code (108 atoms): 31 s on 16 vCPUs (AMD EPYC).", "r²SCAN single points at the full cutoff, on the fine mesh with a search for lower electronic states, and on the coarse mesh, in our DFT code, 6 runs (107 to 108 atoms): 36 to 47 s each on one H100.", "single points in PBEsol, RPBE, optB86b-vdW, in our DFT code, 4 runs (107 to 108 atoms): 10 to 24 s each on one H100.", "relaxations of a reference crystal or molecule in each functional, in our DFT code, 8 runs (1 to 2 atoms): 6 to 20 s each on 8 vCPUs (AMD EPYC, Intel Xeon).", "a search for forms and paths with the learned potential PET-MAD-S 1.6, which only proposes structures (107 atoms): 914 s on 8 vCPUs (AMD EPYC).", "a stretch of the search for the lowest path, which is many r²SCAN relaxations and elastic bands, in our DFT code (107 atoms): 62 s on one H100.", "a search for single sites' forms with the learned potential PET-MAD-S 1.6, which only proposes structures, 2 runs (107 to 108 atoms): 66 to 306 s each on 4 vCPUs (AMD EPYC, Intel Xeon).", "r²SCAN relaxations of one site, in our DFT code, 2 runs (107 to 108 atoms): 28 to 41 s each on 8 vCPUs (AMD EPYC, AMD EPYC 9755)."]}